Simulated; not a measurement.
{"formula": "CsPuBr2Cl6", "space_group": "P-1", "property": "Bader charges", "method": {"name": "r²SCAN+U (U = 1 eV on Pu), with Bader's analysis of the density", "program": "our DFT code", "known_error": "In our tests on over 100 crystals, our DFT code's and VASP's mean charges of an element differed by 0.01 e in the median, and by about 0.3 e at most, in perchlorates, where our DFT code's match a calculation with all the electrons."}, "notes": ["A Bader charge is not an oxidation state: in a salt it's usually smaller, and in an alloy it also counts how the atoms share the space.", "Our own script averages the atoms' charges, and gives any maximum of the density on a bond between two like atoms of a non-metal or metalloid to those atoms.", "The values leave out spin–orbit coupling.", "The remaining notes are on the crystal's structure and ground state.", "With spin–orbit coupling a gap in r²SCAN+U is usually too narrow, so it needn't be nearer the real one than the gap without.", "r²SCAN+U can choose the wrong magnetic order, or give one to a crystal that really has none."], "caution": "The crystal's structure or ground state is in some doubt; see the notes after the results.", "structure": {"cell": {"a": 6.949, "b": 7.295, "c": 7.505, "alpha": 83.56, "beta": 84.19, "gamma": 71.9}, "sites": [["Cs", "1a", 0, 0, 0], ["Pu", "1f", 0.5, 0, 0.5], ["Br", "2i", 0.1504, 0.4384, 0.0739], ["Cl", "2i", 0.1306, 0.1805, 0.5514], ["Cl", "2i", 0.4239, 0.8256, 0.2586], ["Cl", "2i", 0.4542, 0.7349, 0.7369]], "relaxed_in": "r²SCAN+U (U = 1 eV on Pu)", "starting_structure": "a calculated one from the Alexandria database"}, "values": {"mean_charges_e": {"Cs": 0.89, "Pu": 2.3, "Br": -0.03, "Cl": -0.52}, "mean_basin_volumes_Å3": {"Cs": 39.0, "Pu": 16.7, "Br": 37.0, "Cl": 34.4}}, "ground_state": {"method": "r²SCAN+U", "program": "our DFT code", "energy_above_hull_meV_per_atom": 71, "magnetic_order": "ferromagnetic", "kind_of_order_is_decided_in_this_method": false}, "notes_on_the_results": {"notes": ["The basins leave out 6% of the cell, where the density is under 0.001 electrons per bohr³.", "The remaining notes are on the crystal's structure and ground state.", "The ground state's moments on plutonium are the spins alone, without the orbital moments that spin–orbit coupling brings. The real moments on plutonium, and their order, may be quite different, or they may vanish.", "The magnetic order is undecided, since the lowest states are too close to rank with confidence.", "The gap depends on the order: in r²SCAN+U and on the same k-points, another state, with opposed spins and no net moment, has a gap that is 0.08 eV wider."]}, "run_times": {"this_property": ["Our DFT code, r²SCAN+U single point with Bader charges (10 atoms, 144 k-points, spin-polarised): 48 s on 16 vCPUs (AMD EPYC)."]}}